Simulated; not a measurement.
{"formula": "Y4MnOSe6", "space_group": "P6_3mc", "property": "infrared spectrum", "method": {"name": "r²SCAN, from the harmonic vibrations at Γ and the Born charges, with those charges from Berry phases, and with the electronic permittivity in PBEsol+U (U = 3.9 eV on Mn)", "program": "dft", "known_error": "In our tests of r²SCAN on 200 measured infrared and Raman lines of 41 crystals, half of the frequencies were within 1.6% and nine in ten within 7%, soft ones worst, but no intensity was compared with a measurement; none of those tests was on a magnet."}, "notes": ["By symmetry, the optical modes are 12E2, seen in Raman spectra alone; 8A1 + 11E1, seen in both Raman and infrared spectra; and 3A2 + 9B1 + 3B2, seen in neither.", "Only a few kinds of bond are examined in naming a mode's motion, so it may also stretch others.", "The magnetic order has less symmetry than the atoms, and the modes are averaged over its domains, so any splitting that it causes is left out.", "The lines are at their harmonic, transverse frequencies. Stability away from Γ wasn't calculated. Intensities are areas, averaged over directions and for a mole of the formula as it's written. A relative one has the largest as 100, and is null where symmetry forbids the line. Brackets give the direction of the field that is absorbed. Only the main shares of the kinetic energy are given.", "The remaining notes are on the crystal's structure and ground state.", "r²SCAN can choose the wrong magnetic order, or give one to a crystal that really has none."], "caution": "Some of these results are doubtful; see the notes after them.", "structure": {"cell": {"a": 9.405, "c": 6.833}, "sites": [["Y", "2b", "1/3", "2/3", 0], ["Y", "6c", 0.2026, 0.7974, 0.4498], ["Mn", "2a", 0, 0, 0.2888], ["O", "2b", "1/3", "2/3", 0.3309], ["Se", "6c", 0.1291, 0.8709, 0.0579], ["Se", "6c", 0.4664, 0.5336, 0.7351]], "relaxed_in": "r²SCAN", "starting_structure": "a guess, made by putting other elements into another crystal's structure, and relaxing or resizing it with learned potentials"}, "values": {"infrared_active_lines": 19, "strongest_line_cm-1": 391, "its_intensity_km_per_mol": 1535, "total_intensity_km_per_mol": 6289, "highest_polar_longitudinal_frequency_cm-1": 424, "lines": [{"frequency_cm-1": 22, "symmetry": "E2", "relative_intensity": null, "raman_active": true, "kinetic_energy": "Y 64%, Se 36%"}, {"frequency_cm-1": 63, "symmetry": "E1 (⊥ c)", "relative_intensity": 11, "raman_active": true, "kinetic_energy": "Y 57%, Se 42%"}, {"frequency_cm-1": 68, "symmetry": "A2", "relative_intensity": null, "raman_active": false, "kinetic_energy": "Y 73%, Se 27%", "motion": "turns Y₄O groups"}, {"frequency_cm-1": 75, "symmetry": "E2", "relative_intensity": null, "raman_active": true, "kinetic_energy": "Se 53%, Y 44%"}, {"frequency_cm-1": 82, "symmetry": "B2", "relative_intensity": null, "raman_active": false, "kinetic_energy": "Y 76%, Se 24%", "motion": "turns Y₄O groups"}, {"frequency_cm-1": 84, "symmetry": "B1", "relative_intensity": null, "raman_active": false, "kinetic_energy": "Y 74%, Se 19%", "motion": "shifts Y₄O groups"}, {"frequency_cm-1": 88, "symmetry": "E2", "relative_intensity": null, "raman_active": true, "kinetic_energy": "Se 52%, Mn 38%", "motion": "stretches Mn–Se"}, {"frequency_cm-1": 92, "symmetry": "A1 (∥ c)", "relative_intensity": 0, "raman_active": true, "kinetic_energy": "Mn 55%, Se 31%"}, {"frequency_cm-1": 96, "symmetry": "E1 (⊥ c)", "relative_intensity": 0, "raman_active": true, "kinetic_energy": "Se 44%, Mn 29%, Y 27%"}, {"frequency_cm-1": 97, "symmetry": "B2", "relative_intensity": null, "raman_active": false, "kinetic_energy": "Se 97%"}, {"frequency_cm-1": 103, "symmetry": "E1 (⊥ c)", "relative_intensity": 0, "raman_active": true, "kinetic_energy": "Y 61%, Se 37%", "motion": "bends Y₄O groups"}, {"frequency_cm-1": 105, "symmetry": "E2", "relative_intensity": null, "raman_active": true, "kinetic_energy": "Y 57%, Se 40%"}, {"frequency_cm-1": 110, "symmetry": "A2", "relative_intensity": null, "raman_active": false, "kinetic_energy": "Se 100%"}, {"frequency_cm-1": 120, "symmetry": "B1", "relative_intensity": null, "raman_active": false, "kinetic_energy": "Se 49%, Mn 48%"}, {"frequency_cm-1": 122, "symmetry": "E2", "relative_intensity": null, "raman_active": true, "kinetic_energy": "Se 50%, Y 48%"}, {"frequency_cm-1": 130, "symmetry": "E2", "relative_intensity": null, "raman_active": true, "kinetic_energy": "Se 88%"}, {"frequency_cm-1": 135, "symmetry": "E1 (⊥ c)", "relative_intensity": 44, "raman_active": true, "kinetic_energy": "Se 56%, Y 39%"}, {"frequency_cm-1": 140, "symmetry": "E1 (⊥ c)", "relative_intensity": 3, "raman_active": true, "kinetic_energy": "Se 75%, Y 25%"}, {"frequency_cm-1": 141, "symmetry": "A1 (∥ c)", "relative_intensity": 3, "raman_active": true, "kinetic_energy": "Se 72%, Y 16%"}, {"frequency_cm-1": 143, "symmetry": "E2", "relative_intensity": null, "raman_active": true, "kinetic_energy": "Se 53%, Mn 40%", "motion": "stretches Mn–Se"}, {"frequency_cm-1": 146, "symmetry": "E1 (⊥ c)", "relative_intensity": 65, "raman_active": true, "kinetic_energy": "Y 47%, Se 39%"}, {"frequency_cm-1": 148, "symmetry": "B1", "relative_intensity": null, "raman_active": false, "kinetic_energy": "Se 90%"}, {"frequency_cm-1": 150, "symmetry": "E1 (⊥ c)", "relative_intensity": 20, "raman_active": true, "kinetic_energy": "Se 59%, Y 37%"}, {"frequency_cm-1": 150, "symmetry": "A1 (∥ c)", "relative_intensity": 76, "raman_active": true, "kinetic_energy": "Se 48%, Y 30%, Mn 21%", "motion": "stretches Mn–Se"}, {"frequency_cm-1": 154, "symmetry": "A1 (∥ c)", "relative_intensity": 2, "raman_active": true, "kinetic_energy": "Se 72%, Y 27%"}, {"frequency_cm-1": 158, "symmetry": "E1 (⊥ c)", "relative_intensity": 20, "raman_active": true, "kinetic_energy": "Se 77%, Y 22%"}, {"frequency_cm-1": 159, "symmetry": "E2", "relative_intensity": null, "raman_active": true, "kinetic_energy": "Se 70%, Y 29%"}, {"frequency_cm-1": 163, "symmetry": "E2", "relative_intensity": null, "raman_active": true, "kinetic_energy": "Se 60%, Y 39%"}, {"frequency_cm-1": 166, "symmetry": "A2", "relative_intensity": null, "raman_active": false, "kinetic_energy": "Se 73%, Y 27%"}, {"frequency_cm-1": 173, "symmetry": "B2", "relative_intensity": null, "raman_active": false, "kinetic_energy": "Se 80%, Y 20%"}, {"frequency_cm-1": 174, "symmetry": "B1", "relative_intensity": null, "raman_active": false, "kinetic_energy": "Se 84%"}, {"frequency_cm-1": 175, "symmetry": "A1 (∥ c)", "relative_intensity": 3, "raman_active": true, "kinetic_energy": "Se 73%, Y 22%"}, {"frequency_cm-1": 177, "symmetry": "E2", "relative_intensity": null, "raman_active": true, "kinetic_energy": "Se 63%, Y 23%", "motion": "stretches Mn–Se"}, {"frequency_cm-1": 180, "symmetry": "B1", "relative_intensity": null, "raman_active": false, "kinetic_energy": "Se 48%, Mn 30%, Y 22%", "motion": "stretches Mn–Se"}, {"frequency_cm-1": 186, "symmetry": "E1 (⊥ c)", "relative_intensity": 0, "raman_active": true, "kinetic_energy": "Se 81%"}, {"frequency_cm-1": 188, "symmetry": "B1", "relative_intensity": null, "raman_active": false, "kinetic_energy": "Y 60%, Se 36%"}, {"frequency_cm-1": 190, "symmetry": "A1 (∥ c)", "relative_intensity": 0, "raman_active": true, "kinetic_energy": "Y 54%, Se 45%"}, {"frequency_cm-1": 194, "symmetry": "B1", "relative_intensity": null, "raman_active": false, "kinetic_energy": "Se 56%, Y 41%"}, {"frequency_cm-1": 198, "symmetry": "E2", "relative_intensity": null, "raman_active": true, "kinetic_energy": "Y 65%, Se 33%"}, {"frequency_cm-1": 199, "symmetry": "E1 (⊥ c)", "relative_intensity": 2, "raman_active": true, "kinetic_energy": "Se 35%, Mn 33%, Y 30%", "motion": "stretches Mn–Se"}, {"frequency_cm-1": 235, "symmetry": "A1 (∥ c)", "relative_intensity": 2, "raman_active": true, "kinetic_energy": "Y 95%", "motion": "stretches Y–O symmetrically"}, {"frequency_cm-1": 249, "symmetry": "B1", "relative_intensity": null, "raman_active": false, "kinetic_energy": "Y 78%, Se 17%", "motion": "stretches Y–O symmetrically"}, {"frequency_cm-1": 391, "symmetry": "E1 (⊥ c)", "relative_intensity": 100, "raman_active": true, "kinetic_energy": "O 95%", "motion": "stretches Y–O antisymmetrically"}, {"frequency_cm-1": 396, "symmetry": "B1", "relative_intensity": null, "raman_active": false, "kinetic_energy": "O 96%", "motion": "stretches Y–O antisymmetrically"}, {"frequency_cm-1": 397, "symmetry": "E2", "relative_intensity": null, "raman_active": true, "kinetic_energy": "O 95%", "motion": "stretches Y–O antisymmetrically"}, {"frequency_cm-1": 398, "symmetry": "A1 (∥ c)", "relative_intensity": 56, "raman_active": true, "kinetic_energy": "O 96%", "motion": "stretches Y–O antisymmetrically"}]}, "ground_state": {"method": "r²SCAN", "program": "dft", "energy_above_hull_meV_per_atom": 62, "magnetic_order": "antiferromagnetic"}, "notes_on_the_results": {"notes": ["HSE06 gave no electronic permittivity. One of its runs stopped before its end. So PBEsol stood in for HSE06, with a U of 3.9 eV on Mn. In our tests PBEsol+U's value was 8 to 34% above HSE06's in seven magnets, and 81% in one with a narrow gap, so it doesn't compare well with another crystal's in HSE06.", "The Born charges, as means over directions and each element's atoms, are 4.14 for Y, 2.51 for Mn, −3.42 for O and −2.61 for Se.", "The remaining notes are on the crystal's structure and ground state.", "Without a U, the gap in r²SCAN of a compound with moments on an open d shell can be several times too narrow."]}, "run_times": {"this_property": ["r²SCAN finite-difference Γ-point phonons with their ground state (48 atoms, 18 k-points, spin-polarised): 44 min on 16 vCPUs (Intel Xeon).", "r²SCAN single point with Berry-phase polarisation, 43 runs (48 atoms, 30 k-points, spin-polarised): 59 s to 5.6 min each on 16 vCPUs, summing to 1.9 h.", "HSE06 single point (48 atoms, 6 k-points, spin-polarised): 1.9 min on 16 vCPUs (AMD EPYC).", "HSE06 DFPT permittivity and Born charges with their ground state, unfinished (48 atoms, 6 k-points, spin-polarised): 10 h on 32 vCPUs (Intel Xeon).", "PBEsol+U single point, 2 runs (48 atoms, spin-polarised): 19 s (12 k-points) and 32 s (40 k-points) on 16 vCPUs (AMD EPYC).", "PBEsol+U single point with band energies, 3 runs (48 atoms, 40 k-points, spin-polarised): from 76 s (bands at 27 k-points) to 1.7 min (bands at 29 k-points) on 16 vCPUs (AMD EPYC), summing to 4.6 min.", "PBEsol+U DFPT permittivity and Born charges with their ground state (48 atoms, 18 k-points, further k-points of its own for the field's response, spin-polarised): 2.1 min on 16 vCPUs (AMD EPYC).", "Together these used 366 vCPU-hours."]}}